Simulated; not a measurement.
{"formula": "YF3", "space_group": "P-3c1", "property": "infrared spectrum", "method": {"name": "r²SCAN, from the harmonic vibrations at Γ and the Born charges", "program": "dft", "known_error": "In our tests of r²SCAN on 200 measured infrared and Raman lines of 41 crystals, half of the frequencies were within 1.6% and nine in ten within 7%, soft ones worst, but no intensity was compared with a measurement."}, "notes": ["By symmetry, the optical modes are 5A1g + 12Eg, seen in Raman spectra alone; 6A2u + 11Eu, seen in infrared spectra alone; and 5A1u + 7A2g, seen in neither.", "The lines are at their harmonic, transverse frequencies. Stability away from Γ wasn't calculated. Intensities are areas, averaged over directions and for a mole of the formula as it's written. A relative one has the largest as 100, and is null where symmetry forbids the line. Brackets give the direction of the field that is absorbed. Only the main shares of the kinetic energy are given. A line with no motion named may still stretch bonds.", "The remaining notes are on the crystal's structure and ground state.", "A real form can lie above another if it is made at high pressure or temperature. DFT can also misrank two forms, as r²SCAN puts rutile above anatase, and hcp Co above bcc.", "The gap of a halide in r²SCAN is typically 25 to 35% too narrow, by our tests."], "caution": "Some of these results are doubtful; see the notes after them.", "values": {"infrared_active_lines": 17, "strongest_line_cm-1": 203, "its_intensity_km_per_mol": 281, "total_intensity_km_per_mol": 1295, "highest_polar_longitudinal_frequency_cm-1": 503, "lines": [{"frequency_cm-1": 25, "symmetry": "A2g", "relative_intensity": null, "raman_active": false, "kinetic_energy": "F 90%"}, {"frequency_cm-1": 54, "symmetry": "A2u (∥ c)", "relative_intensity": 0, "raman_active": false, "kinetic_energy": "F 91%"}, {"frequency_cm-1": 91, "symmetry": "A1u", "relative_intensity": null, "raman_active": false, "kinetic_energy": "F 83%, Y 17%"}, {"frequency_cm-1": 99, "symmetry": "Eg", "relative_intensity": null, "raman_active": true, "kinetic_energy": "Y 86%"}, {"frequency_cm-1": 136, "symmetry": "Eu (⊥ c)", "relative_intensity": 35, "raman_active": false, "kinetic_energy": "Y 65%, F 35%"}, {"frequency_cm-1": 143, "symmetry": "Eg", "relative_intensity": null, "raman_active": true, "kinetic_energy": "Y 72%, F 28%"}, {"frequency_cm-1": 155, "symmetry": "A1g", "relative_intensity": null, "raman_active": true, "kinetic_energy": "Y 55%, F 45%"}, {"frequency_cm-1": 158, "symmetry": "Eg", "relative_intensity": null, "raman_active": true, "kinetic_energy": "F 79%, Y 21%"}, {"frequency_cm-1": 168, "symmetry": "Eu (⊥ c)", "relative_intensity": 34, "raman_active": false, "kinetic_energy": "Y 55%, F 45%"}, {"frequency_cm-1": 172, "symmetry": "A2g", "relative_intensity": null, "raman_active": false, "kinetic_energy": "F 82%, Y 18%"}, {"frequency_cm-1": 188, "symmetry": "Eu (⊥ c)", "relative_intensity": 76, "raman_active": false, "kinetic_energy": "Y 51%, F 49%"}, {"frequency_cm-1": 199, "symmetry": "Eg", "relative_intensity": null, "raman_active": true, "kinetic_energy": "Y 75%, F 25%"}, {"frequency_cm-1": 203, "symmetry": "A2u (∥ c)", "relative_intensity": 100, "raman_active": false, "kinetic_energy": "F 64%, Y 36%"}, {"frequency_cm-1": 203, "symmetry": "A1u", "relative_intensity": null, "raman_active": false, "kinetic_energy": "Y 80%, F 20%"}, {"frequency_cm-1": 212, "symmetry": "Eu (⊥ c)", "relative_intensity": 50, "raman_active": false, "kinetic_energy": "F 91%", "motion": "stretches Y–F"}, {"frequency_cm-1": 224, "symmetry": "A2g", "relative_intensity": null, "raman_active": false, "kinetic_energy": "Y 63%, F 37%"}, {"frequency_cm-1": 224, "symmetry": "Eg", "relative_intensity": null, "raman_active": true, "kinetic_energy": "F 76%, Y 24%", "motion": "stretches Y–F"}, {"frequency_cm-1": 228, "symmetry": "Eu (⊥ c)", "relative_intensity": 11, "raman_active": false, "kinetic_energy": "F 74%, Y 26%"}, {"frequency_cm-1": 234, "symmetry": "A2u (∥ c)", "relative_intensity": 18, "raman_active": false, "kinetic_energy": "F 51%, Y 49%"}, {"frequency_cm-1": 246, "symmetry": "A2g", "relative_intensity": null, "raman_active": false, "kinetic_energy": "Y 60%, F 40%"}, {"frequency_cm-1": 250, "symmetry": "A1g", "relative_intensity": null, "raman_active": true, "kinetic_energy": "F 61%, Y 39%"}, {"frequency_cm-1": 253, "symmetry": "Eg", "relative_intensity": null, "raman_active": true, "kinetic_energy": "F 97%"}, {"frequency_cm-1": 271, "symmetry": "A1u", "relative_intensity": null, "raman_active": false, "kinetic_energy": "F 98%"}, {"frequency_cm-1": 272, "symmetry": "Eu (⊥ c)", "relative_intensity": 54, "raman_active": false, "kinetic_energy": "F 82%, Y 18%", "motion": "stretches Y–F"}, {"frequency_cm-1": 274, "symmetry": "A2u (∥ c)", "relative_intensity": 4, "raman_active": false, "kinetic_energy": "F 75%, Y 25%"}, {"frequency_cm-1": 276, "symmetry": "A1g", "relative_intensity": null, "raman_active": true, "kinetic_energy": "F 99%"}, {"frequency_cm-1": 298, "symmetry": "Eu (⊥ c)", "relative_intensity": 6, "raman_active": false, "kinetic_energy": "F 91%", "motion": "stretches Y–F"}, {"frequency_cm-1": 326, "symmetry": "Eg", "relative_intensity": null, "raman_active": true, "kinetic_energy": "F 96%", "motion": "stretches Y–F"}, {"frequency_cm-1": 333, "symmetry": "A2g", "relative_intensity": null, "raman_active": false, "kinetic_energy": "F 68%, Y 32%"}, {"frequency_cm-1": 343, "symmetry": "Eg", "relative_intensity": null, "raman_active": true, "kinetic_energy": "F 91%", "motion": "stretches Y–F"}, {"frequency_cm-1": 343, "symmetry": "A2u (∥ c)", "relative_intensity": 9, "raman_active": false, "kinetic_energy": "F 88%"}, {"frequency_cm-1": 345, "symmetry": "Eu (⊥ c)", "relative_intensity": 0, "raman_active": false, "kinetic_energy": "F 98%", "motion": "stretches Y–F"}, {"frequency_cm-1": 349, "symmetry": "Eg", "relative_intensity": null, "raman_active": true, "kinetic_energy": "F 95%"}, {"frequency_cm-1": 354, "symmetry": "A1g", "relative_intensity": null, "raman_active": true, "kinetic_energy": "F 95%"}, {"frequency_cm-1": 360, "symmetry": "A2g", "relative_intensity": null, "raman_active": false, "kinetic_energy": "F 94%", "motion": "stretches Y–F"}, {"frequency_cm-1": 371, "symmetry": "A2u (∥ c)", "relative_intensity": 23, "raman_active": false, "kinetic_energy": "F 92%"}, {"frequency_cm-1": 385, "symmetry": "Eu (⊥ c)", "relative_intensity": 22, "raman_active": false, "kinetic_energy": "F 97%", "motion": "stretches Y–F"}, {"frequency_cm-1": 391, "symmetry": "A2g", "relative_intensity": null, "raman_active": false, "kinetic_energy": "F 90%"}, {"frequency_cm-1": 398, "symmetry": "A1u", "relative_intensity": null, "raman_active": false, "kinetic_energy": "F 100%"}, {"frequency_cm-1": 411, "symmetry": "Eg", "relative_intensity": null, "raman_active": true, "kinetic_energy": "F 100%", "motion": "stretches Y–F"}, {"frequency_cm-1": 412, "symmetry": "Eu (⊥ c)", "relative_intensity": 20, "raman_active": false, "kinetic_energy": "F 98%", "motion": "stretches Y–F"}, {"frequency_cm-1": 420, "symmetry": "Eg", "relative_intensity": null, "raman_active": true, "kinetic_energy": "F 99%", "motion": "stretches Y–F"}, {"frequency_cm-1": 438, "symmetry": "A1g", "relative_intensity": null, "raman_active": true, "kinetic_energy": "F 100%", "motion": "stretches Y–F"}, {"frequency_cm-1": 464, "symmetry": "A1u", "relative_intensity": null, "raman_active": false, "kinetic_energy": "F 100%", "motion": "stretches Y–F"}, {"frequency_cm-1": 470, "symmetry": "Eu (⊥ c)", "relative_intensity": 0, "raman_active": false, "kinetic_energy": "F 99%", "motion": "stretches Y–F"}, {"frequency_cm-1": 486, "symmetry": "Eg", "relative_intensity": null, "raman_active": true, "kinetic_energy": "F 99%", "motion": "stretches Y–F"}]}, "structure": {"cell": {"a": 6.765, "c": 6.95}, "sites": [["Y", "6f", 0.3458, 0, 0.25], ["F", "2a", 0, 0, 0.25], ["F", "4d", "1/3", "2/3", 0.1822], ["F", "12g", 0.0675, 0.3742, 0.9211]], "relaxed_in": "r²SCAN", "starting_structure": "a calculated one from the Materials Project"}, "ground_state": {"method": "r²SCAN", "program": "dft", "energy_above_hull_meV_per_atom": 27, "magnetic_order": "none"}, "notes_on_the_results": {"notes": ["The Born charges, as means over directions and each element's atoms, are 3.85 for Y and −1.28 for F.", "The lowest vibration at Γ, at 25 cm⁻¹, is too near zero to tell whether the crystal would distort.", "The remaining notes are on the crystal's structure and ground state.", "The crystal lies 27 meV per atom above another structure of this formula, a measured one (COD 4124705) in space group Pnma."]}, "run_times": {"this_property": ["r²SCAN DFPT Γ-point phonons, permittivity and Born charges with their ground state (24 atoms, 48 k-points, 48-point k-mesh for the density and further k-points of its own for the field's response): 49 s on 16 vCPUs (AMD EPYC)."]}}